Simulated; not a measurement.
{"formula": "CrNi2Zn", "space_group": "P4/mmm", "property": "plasma frequency and Fermi velocity", "method": {"name": "r²SCAN", "program": "The DFT code and BoltzTraP2 26.3.1", "known_error": "In our tests on 28 metals, its plasma frequencies missed the measured ones by 13% in the median and were mostly too high, most of all in the magnets Fe and FeSn, at 1.7 and 2.6 times the measured."}, "notes": ["BoltzTraP2 interpolated the bands from 1274 irreducible k-points. The sums over the Fermi surface are at 300 K, without spin–orbit coupling. The plasma frequency is Drude's, unscreened. All electrons are taken to have one mean free path λ, which isn't calculated. Correlations that make electrons heavier are left out.", "These are the figures of the magnetic order that is given, and can change much with that order.", "The remaining notes are on the crystal's structure and ground state.", "r²SCAN puts the magnetic metals Cr, Fe and Co too low in energy beside many of their compounds, so one that has been made can seem unstable, most of all where that element is among its competing phases.", "r²SCAN can give a metal moments that are too large, or that the real one lacks, and can choose the wrong order."], "values": {"plasma_frequency_eV": 3.25, "rms_fermi_velocity_1e5_m_per_s": 2.69, "resistivity_times_mean_free_path_1e-16_ohm_m2": 16.3, "lowest_plasma_frequency_eV": 3.21, "highest_plasma_frequency_eV": 3.27, "resistivity_times_mean_free_path_along_best_axis_1e-16_ohm_m2": 14.5, "resistivity_times_mean_free_path_along_worst_axis_1e-16_ohm_m2": 21.6}, "structure": {"cell": {"a": 2.581, "c": 6.976}, "sites": [["Cr", "1a", 0, 0, 0], ["Ni", "2h", 0.5, 0.5, 0.2533], ["Zn", "1b", 0, 0, 0.5]], "relaxed_in": "r²SCAN", "starting_structure": "a calculated one from the Alexandria database"}, "ground_state": {"method": "r²SCAN", "program": "dft", "energy_above_hull_meV_per_atom": 6, "magnetic_order": "antiferromagnetic"}, "notes_on_the_results": {"notes": ["The plasma frequency is 3.27 eV in the ab plane and 3.21 along c, with a root mean square of 3.25. On their own k-mesh, these sums have 0.65 states per eV and atom at the Fermi level.", "The resistivity times λ is 14.5 × 10⁻¹⁶ Ω m² in the ab plane and 21.6 along c, with a harmonic mean of 16.3."]}, "run_times": {"this_property": ["r²SCAN single point with band energies, 8 runs (8 atoms, 968 k-points, spin-polarised): from 10 s (bands at 90 k-points) to 21 s (bands at 320 k-points) on 16 vCPUs (AMD EPYC), summing to 2.3 min.", "BoltzTraP2, band interpolation and Boltzmann transport, 4 runs (8 atoms, 16 bands): from 9 s (90 irreducible k-points) to 21 s (1,274 irreducible k-points) on 4 vCPUs (Intel Xeon), summing to 52 s.", "Together these used 40 vCPU-minutes."]}}